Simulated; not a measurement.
{"title": "HF replacing H on (*Ge)₂(*GeH)GeH, on Ge(100)-(2×1), with one H on each dimer atom", "sort": "exchange of an end group", "process": "chemical etching, by neutral molecules or atoms in a vacuum, with no ions, light or solvent", "equation": "(*Ge)₂(*GeH)GeH + HF(g) → (*Ge)₂(*GeH)GeF + H₂(g)", "notation": "A star marks an atom that is bound to the rest of the solid, a dot a dangling bond, and (g) one molecule or atom in the gas.", "surface": "Ge(100)-(2×1), with one H on each dimer atom.", "molecules": ["HF, hydrogen fluoride"], "series": [{"series": "A molecule breaks one of a surface atom's bonds (the proton's relay: none; the surface: Ge(100)-(2×1), with one H on each dimer atom; the site: 1; the bond: to H; the atom's end groups: H; the atom's bonds to the solid: 3)", "what_changes": "the etchant", "here": "HF"}, {"series": "A molecule breaks one of a surface atom's bonds (the etchant: HF; the surface: Ge(100)-(2×1), with one H on each dimer atom; the site: 1; the bond: to H; the atom's end groups: H; the atom's bonds to the solid: 3)", "what_changes": "the proton's relay", "here": "none"}, {"series": "A molecule breaks one of a surface atom's bonds (the etchant: HF; the proton's relay: none; the atom's end groups: H; the atom's bonds to the solid: 3; the kind of bond: an end group's)", "what_changes": "the surface and its site", "here": "Ge(100)-(2×1), with one H on each dimer atom; site 1; (*Ge)₂(*GeH)GeH; bond to H"}], "method": {"slab": "The slab was cut from the bulk crystal, with 7 atomic layers and an H-capped back. The lowest 2 layers and their H are held. For this record DFT relaxed all but the 32 held atoms of the slab's 80 (Ge₅₆H₂₄), in a periodic cell of 11.31 by 11.31 Å at 90° (1.28 nm²) that is 25 Å high. The cell's sides and the held atoms' places were set beforehand, with our DFT code, another plane-wave PAW code.", "dft": "Plane-wave PAW DFT in VASP 6.6.1, with a cutoff of 500 eV, a 2×2 mesh of k-points shifted from Γ by 0.5 and 0.5 of a step, Gaussian smearing of 0.01 eV and a dipole correction. Each gas is one molecule in a box, at the same cutoff. The PAW datasets are VASP's F_GW_new, Ge_GW, Ge_d and H_GW, whose projectors are applied in real space on slabs. Of an element's two, the one with the d shell as valence is for its atoms in the bonds that the search named, those that leave, those bound to N, O or F before the step, and a gas's. Structures were converged on r²SCAN+rVV10's own forces, to 0.03 eV/Å unless a doubt says otherwise, by our optimiser, in which a learned potential only chooses the next point. Each energy is then a single point from a fresh start, with its total moment held at a whole number. Where a closed shell on a slab had orbitals that polarise easily, or a narrow gap, a start with opposed moments was tried too, and a triplet if that won, if the gap was narrow or, in r²SCAN+rVV10, if one atom had filled and empty levels close together. A molecule with a small gap was tried at other total moments. Other methods began from r²SCAN+rVV10's moments, and on a slab kept an open shell's total. The lowest state is given, and that search can miss a lower one. The values in HSE06-D3(BJ), rev-vdW-DF2 and RPBE are such single points on r²SCAN+rVV10's structures, and not those methods' own minima or saddles. RPBE has no dispersion term, so can put a state that dispersion binds, as it does a large adsorbed molecule, far too high. The values on a finer k-mesh are single points on the same structures. Short launches in RPBE start each run, seed its spins, and print the charges of r²SCAN+rVV10's orbitals, which they then hold still. Their energies and forces, of which VASP can warn, aren't used. HSE06's exact exchange is on VASP's coarser grid (PRECFOCK = Fast), which by an estimate puts about 1% of such cases off by 0.02 to 0.05 eV, or over 10% of a small value.", "search": "Paths were searched with the potential PET-MAD (PET-MAD-S 1.6, learned from r²SCAN without spin), with D3(BJ) added. From 1 choice of reacting atoms it relaxed 112 poses with the bonds half made, tried to climb from 16 of them to saddles, and drove the bonds from 10 other starts, and found 26 paths, repeats included. 5 of the lowest paths were then tried in DFT. The record gives one that runs downhill from the gas if there is one, and otherwise the lowest, preferring those without side reactions. Each saddle has a negative curvature in DFT, and was followed down on both sides. A lower path, or another reaction altogether, may exist. Any barrier between the gas and the path's start wasn't searched for in DFT. Beside those counts, a second search from 40 new starts, with another learned potential, offered DFT two further paths. The lowest product was also sought by a second search, from new starts.", "clusters": "A value “on a cluster” is the slab's in HSE06-D3(BJ), plus the named method's less HSE06-D3(BJ)'s on H11FGe4, which is cut from each structure around the reacting atoms, with H on its 8 cut bonds. A gas is its own cluster. Those runs are PySCF's, all-electron and scalar-relativistic (X2C), with density fitting and no counterpoise correction. The functionals are in x2c-TZVPPall with added diffuse functions, and the VV10 and rVV10 terms are evaluated on densities that were converged without them. CCSD(T) is on restricted Hartree–Fock orbitals in x2c-TZVPPall, with a frozen core, and without the empty natural orbitals that MP2 and HSE06 hardly fill. MP2 adds those orbitals and the step to x2c-QZVPPall with diffuse functions, without extrapolating. Whatever the cluster leaves out, such as most of a molecule's binding by dispersion, stays the hybrid's. As a test of the cut, the change from r²SCAN+rVV10 to HSE06-D3(BJ) in the barrier differs by 0.01 eV between cluster and slab, or 0% of that value. In six steps of deposition, ωB97M-V's values on a cluster lay a mean 0.07 eV (6%) from its values on the whole slab in our DFT code, mostly binding more, and 0.19 eV (25%) for one adsorption.", "zero_point_terms": "They are harmonic, from the vibrations of 8 atoms at and around the reacting bonds, with all the others held. DFT's are from central differences of 0.03 Å, which soften the turning of an X–H, so that a free H₂'s or HF's reads up to about 200i cm⁻¹. "}, "known_errors": ["Where 17 saddles from the same search were set against experiments, mostly for small molecules on silicon and metals, r²SCAN+rVV10's energy from the gas was off by 0.38 eV on average (70% of their mean size), and too low in 16. Against seven measured activation energies of eliminations from silanes, halodisilanes and germanes in the gas, r²SCAN+rVV10 with zero-point terms was off by 0.18 eV on average (8%), and missed our mark on the changes between like reactions (0.28 eV off, or about 100% of their mean size). On those molecules ωB97M-V (7%) and CCSD(T) (5%) met our marks. The highest step of one atom's removal didn't predict the measured activation energies of eight whole etches of Si and SiO₂, and missed our mark. Three of those, all by halogens or their atoms, had a stage for which no path to a stable product was found, and the other five were off by 0.8 eV on average (about 80%). These checks, and any counts of repeated searches, are from calculations in our DFT code, another code. The quickest 26 of 28 steps that were searched afresh in both codes had the same sort of outcome, though in one a search found only a part of the path. Their r²SCAN+rVV10 barriers and other energies differed by a mean 0.018 eV (under 2%), and by at most 0.05 eV but for two reaction energies (0.13 and 0.28 eV), whose searches probably found different products. The other 2 weren't compared.", "In a random 44 steps with a whole barrier, a harder search from another seed moved that by a mean 0.04 eV (3%), and lowered no highest saddle by over 0.05 eV, but in two it found only a barrier 0.3 or 0.5 eV (5 or 48%) higher. Of eight with a partial or stray path, it lowered one by 1.05 eV (75% of those barriers' mean). Of 11 with no barrier, it gave a saddle in one. ", "Energies are electronic ones, extrapolated to no smearing, with no zero-point, thermal or entropy terms and no spin–orbit coupling. They hold for this slab and coverage, and the slab's size wasn't varied for this case."], "reacting_bonds": {"mechanism_searched": "The reacting Ge atom gains F, and the H atom from which it parts gains H.", "site_and_mechanism": "directly", "bonds_to_form": ["Ge49–F81", "H73–H82"], "bonds_to_break": ["F81–H82", "Ge49–H73"]}, "outcome": "One saddle was found on the path.", "values": [{"quantity": "barrier", "definition": "The energy of the saddle less that of the path's start.", "eV": {"r²SCAN+rVV10": 1.44, "CCSD(T) on a cluster": 1.8, "HSE06-D3(BJ)": 1.58, "rev-vdW-DF2": 1.29, "RPBE": 1.38, "ωB97M-V on a cluster": 1.63, "r²SCAN+rVV10 on a finer k-mesh": 1.44}, "agreement": "The slab's 3 methods with dispersion span 0.29 eV, or 20% of r²SCAN+rVV10's value.", "zero_point_term_to_add_eV": {"r²SCAN+rVV10": -0.09}}, {"quantity": "saddle's energy from the gas", "definition": "The energy of the saddle less that of the reactants apart. It's negative where the saddle lies below the gas's level.", "eV": {"r²SCAN+rVV10": 1.2, "CCSD(T) on a cluster": 1.64, "HSE06-D3(BJ)": 1.39, "rev-vdW-DF2": 1.09, "RPBE": 1.4, "ωB97M-V on a cluster": 1.45, "r²SCAN+rVV10 on a finer k-mesh": 1.2}, "agreement": "The slab's 3 methods with dispersion agree on the sign, and span 0.30 eV, or 25% of r²SCAN+rVV10's value. RPBE, without dispersion, has the same sign as r²SCAN+rVV10.", "zero_point_term_to_add_eV": {"r²SCAN+rVV10": -0.05}}, {"quantity": "reverse barrier", "definition": "The energy of the saddle less that of the path's end.", "eV": {"r²SCAN+rVV10": 1.63, "CCSD(T) on a cluster": 1.93, "HSE06-D3(BJ)": 1.68, "rev-vdW-DF2": 1.55, "RPBE": 1.7, "ωB97M-V on a cluster": 1.8, "r²SCAN+rVV10 on a finer k-mesh": 1.63}, "agreement": "The slab's 3 methods with dispersion span 0.13 eV, or 8% of r²SCAN+rVV10's value.", "zero_point_term_to_add_eV": {"r²SCAN+rVV10": 0.01}}, {"quantity": "adsorption energy", "definition": "The energy of the path's start less that of the reactants apart. It's negative where the gas binds, before it reacts. Only places near the reacting sites were searched.", "eV": {"r²SCAN+rVV10": -0.24, "CCSD(T) on a cluster": -0.16, "HSE06-D3(BJ)": -0.2, "rev-vdW-DF2": -0.2, "RPBE": 0.02, "ωB97M-V on a cluster": -0.18, "r²SCAN+rVV10 on a finer k-mesh": -0.24}, "agreement": "The slab's 3 methods with dispersion agree on the sign, and span 0.04 eV, or 17% of r²SCAN+rVV10's value.", "zero_point_term_to_add_eV": {"r²SCAN+rVV10": 0.04}}, {"quantity": "reaction energy", "definition": "The energy of the products apart less that of the reactants apart. It's negative where the step releases energy. The surface after was relaxed from this path's end, and may not be in its lowest form.", "eV": {"r²SCAN+rVV10": -0.37, "CCSD(T) on a cluster": -0.22, "HSE06-D3(BJ)": -0.21, "rev-vdW-DF2": -0.4, "RPBE": -0.33, "ωB97M-V on a cluster": -0.28, "r²SCAN+rVV10 on a finer k-mesh": -0.37}, "agreement": "The slab's 3 methods with dispersion agree on the sign, and span 0.19 eV, or 51% of r²SCAN+rVV10's value. RPBE, without dispersion, has the same sign as r²SCAN+rVV10.", "zero_point_term_to_add_eV": {"r²SCAN+rVV10": -0.12}}, {"quantity": "reaction energy before anything leaves", "definition": "The energy of the path's end less that of the reactants apart.", "eV": {"r²SCAN+rVV10": -0.43, "CCSD(T) on a cluster": -0.28, "HSE06-D3(BJ)": -0.29, "rev-vdW-DF2": -0.47, "RPBE": -0.3, "ωB97M-V on a cluster": -0.36, "r²SCAN+rVV10 on a finer k-mesh": -0.43}, "agreement": "The slab's 3 methods with dispersion agree on the sign, and span 0.18 eV, or 42% of r²SCAN+rVV10's value. RPBE, without dispersion, has the same sign as r²SCAN+rVV10.", "zero_point_term_to_add_eV": {"r²SCAN+rVV10": -0.07}}, {"quantity": "desorption energy of what leaves", "definition": "The energy of the products apart less that of the path's end. It includes the surface's relaxation afterwards, and no barrier to it was searched for.", "eV": {"r²SCAN+rVV10": 0.06, "CCSD(T) on a cluster": 0.07, "HSE06-D3(BJ)": 0.08, "rev-vdW-DF2": 0.07, "RPBE": -0.02, "ωB97M-V on a cluster": 0.07, "r²SCAN+rVV10 on a finer k-mesh": 0.06}, "agreement": "The slab's 3 methods with dispersion agree on the sign, and span 0.02 eV.", "zero_point_term_to_add_eV": {"r²SCAN+rVV10": -0.06}}], "rate_constants": {"about": "log₁₀ of rates in s⁻¹ over one saddle at one site, by harmonic transition-state theory. Each takes its method's energies, and r²SCAN+rVV10's quantum vibrations of the atoms that the zero-point terms cover, with those under 50 cm⁻¹ raised to that. The spread is that of the methods with dispersion. It isn't the whole error, since tunnelling, other paths, anharmonic motion and the other atoms' entropy are left out. None is given where a barrier is too low for the theory, or from a molecule that the method binds by under 3kT. They haven't been checked against measurements, and aren't rates of growth or etching.", "tables": [{"of": "From the gas over the saddle. It's for a free site and an ideal gas at 1 Torr, and holds while adsorbed molecules mostly desorb again. None is given where they would mostly fill the site.", "rates": [{"celsius": 25, "log10_per_second": {"r²SCAN+rVV10": -15.6, "CCSD(T) on a cluster": -23.2, "HSE06-D3(BJ)": -18.9, "rev-vdW-DF2": -13.7, "RPBE": -19.1, "ωB97M-V on a cluster": -19.8}, "spread_in_decades": 9.5}, {"celsius": 250, "log10_per_second": {"r²SCAN+rVV10": -7.3, "CCSD(T) on a cluster": -11.6, "HSE06-D3(BJ)": -9.1, "rev-vdW-DF2": -6.2, "RPBE": -9.2, "ωB97M-V on a cluster": -9.7}, "spread_in_decades": 5.4}, {"celsius": 600, "log10_per_second": {"r²SCAN+rVV10": -2.7, "CCSD(T) on a cluster": -5.3, "HSE06-D3(BJ)": -3.8, "rev-vdW-DF2": -2.1, "RPBE": -3.9, "ωB97M-V on a cluster": -4.2}, "spread_in_decades": 3.2}]}, {"of": "From the path's start over the saddle. The molecule can desorb instead, so this doesn't rank gases by how readily they react.", "rates": [{"celsius": 25, "log10_per_second": {"r²SCAN+rVV10": -10.3, "CCSD(T) on a cluster": -16.4, "HSE06-D3(BJ)": -12.8, "rev-vdW-DF2": -7.8, "RPBE": null, "ωB97M-V on a cluster": -13.5}, "spread_in_decades": 8.6}, {"celsius": 250, "log10_per_second": {"r²SCAN+rVV10": -0.5, "CCSD(T) on a cluster": null, "HSE06-D3(BJ)": -1.9, "rev-vdW-DF2": 0.9, "RPBE": null, "ωB97M-V on a cluster": -2.4}}]}]}, "notes": ["A separate search over sites and conformers found no product of this equation alone that lies more than 0.05 eV below this path's."], "states": {"about": "All of these are r²SCAN+rVV10's, unless a key names another method. An atom's number is its place in the cell, and a bonded neighbour is any atom within about 1.3 times the sum of the covalent radii, which at a saddle can be a mere contact. Energies count from the surface before the step, with any arriving gas far away. An imaginary wavenumber is from DFT's curvature along a direction that the optimiser's model gave, so its size is roughly a lower limit. Stiff vibrations are the harmonic ones above 1300 cm⁻¹, of the atoms around the reacting bonds alone. A slab's gap and edges are those of the whole thin slab at its k-points, surface states and underside included, so they aren't the material's own. Those points omit Γ, so they can overstate even the slab's gap, and serve only to compare states. Where a molecule has no bound empty level, its LUMO is a state of its box. The dipole is the whole cell's, and is positive where its positive end is on top. Bader's charges are left out where their basins were doubtful, and on a slab with covalent bonds between like atoms, where their signs can mislead. Hirshfeld's are on another scale, and are usually several times smaller. ", "in_order": [{"state": "the surface before the step", "is": "a minimum", "lengths_Å": {"Ge49–H73": 1.54}, "stiff_vibrations_per_cm": [2051, 2076], "bonded_neighbours_Å": {"Ge49": "H73 1.54, Ge42 2.45, Ge41 2.45, Ge52 2.50", "H73": "Ge49 1.54"}, "hirshfeld_charges_e": {"Ge49": 0.06, "H73": -0.06}, "gap_eV": {"r²SCAN+rVV10": 1.38, "HSE06-D3(BJ)": 1.74}, "band_edges_from_the_vacuum_eV": {"r²SCAN+rVV10": {"highest_filled": -4.92, "lowest_empty": -3.54}, "HSE06-D3(BJ)": {"highest_filled": -5.12, "lowest_empty": -3.38}}, "dipole_e_Å": -0.02}, {"state": "the arriving gas", "is": "a molecule of HF", "lengths_Å": {"F81–H82": 0.92}, "stiff_vibrations_per_cm": [4055], "bonded_neighbours_Å": {"F81": "H82 0.92", "H82": "F81 0.92"}, "hirshfeld_charges_e": {"F81": -0.22, "H82": 0.22}, "homo_lumo_gap_eV": {"r²SCAN+rVV10": 9.72, "HSE06-D3(BJ)": 10.73}}, {"state": "the path's start", "is": "a minimum", "energy_eV": -0.24, "lengths_Å": {"Ge49–F81": 3.51, "H73–H82": 1.8, "F81–H82": 0.93, "Ge49–H73": 1.56}, "stiff_vibrations_per_cm": [1937, 2080, 3776], "bonded_neighbours_Å": {"Ge49": "H73 1.56, Ge41 2.45, Ge42 2.45, Ge52 2.50", "H73": "Ge49 1.56", "F81": "H82 0.93", "H82": "F81 0.93"}, "hirshfeld_charges_e": {"Ge49": 0.06, "H73": -0.07, "F81": -0.18, "H82": 0.15}, "gap_eV": {"r²SCAN+rVV10": 1.38, "HSE06-D3(BJ)": 1.74}, "dipole_e_Å": -0.05}, {"state": "the saddle", "is": "a saddle", "energy_eV": 1.2, "lengths_Å": {"Ge49–F81": 2.15, "H73–H82": 0.9, "F81–H82": 1.34, "Ge49–H73": 1.89}, "angles_deg": {"H82–F81–Ge49": 63, "H73–Ge49–F81": 65, "F81–H82–H73": 153, "Ge49–H73–H82": 80}, "imaginary_wavenumber_per_cm": 962, "stiff_vibrations_per_cm": [1438, 2069, 2397], "bonded_neighbours_Å": {"Ge49": "H73 1.89, H82 1.95, F81 2.15, Ge42 2.43, Ge41 2.43, Ge52 2.57", "H73": "H82 0.90, Ge49 1.89", "F81": "Ge49 2.15", "H82": "H73 0.90, Ge49 1.95"}, "hirshfeld_charges_e": {"Ge49": 0.17, "H73": -0.04, "F81": -0.27, "H82": 0.04}, "gap_eV": {"r²SCAN+rVV10": 1.39, "HSE06-D3(BJ)": 1.75}, "dipole_e_Å": -0.07}, {"state": "the path's end", "is": "a minimum", "energy_eV": -0.43, "lengths_Å": {"Ge49–F81": 1.77, "H73–H82": 0.75, "F81–H82": 2.52, "Ge49–H73": 3.95}, "stiff_vibrations_per_cm": [2094, 4344], "bonded_neighbours_Å": {"Ge49": "F81 1.77, Ge41 2.45, Ge42 2.45, Ge52 2.51", "H73": "H82 0.75", "F81": "Ge49 1.77", "H82": "H73 0.75"}, "hirshfeld_charges_e": {"Ge49": 0.18, "H73": -0.01, "F81": -0.25, "H82": -0.01}, "gap_eV": {"r²SCAN+rVV10": 1.39, "HSE06-D3(BJ)": 1.75}, "dipole_e_Å": -0.23}, {"state": "the surface after the step", "is": "a minimum", "lengths_Å": {"Ge49–F81": 1.77}, "stiff_vibrations_per_cm": [2089], "bonded_neighbours_Å": {"Ge49": "F81 1.77, Ge41 2.45, Ge42 2.45, Ge52 2.51", "F81": "Ge49 1.77"}, "hirshfeld_charges_e": {"Ge49": 0.18, "F81": -0.26}, "gap_eV": {"r²SCAN+rVV10": 1.39, "HSE06-D3(BJ)": 1.75}, "band_edges_from_the_vacuum_eV": {"r²SCAN+rVV10": {"highest_filled": -5.22, "lowest_empty": -3.83}, "HSE06-D3(BJ)": {"highest_filled": -5.41, "lowest_empty": -3.66}}, "dipole_e_Å": -0.24}, {"state": "the leaving gas", "is": "a molecule of H₂", "lengths_Å": {"H73–H82": 0.74}, "stiff_vibrations_per_cm": [4380], "bonded_neighbours_Å": {"H73": "H82 0.74", "H82": "H73 0.74"}, "hirshfeld_charges_e": {"H73": 0.0, "H82": 0.0}, "homo_lumo_gap_eV": {"r²SCAN+rVV10": 10.86, "HSE06-D3(BJ)": 11.46}}]}, "structures": {"about": "Positions in Å of the reacting groups and the atoms that hold them, with the vacuum along +z. The minima and saddles are r²SCAN+rVV10's. The slab is periodic in its plane, so two bonded atoms may be printed a cell apart.", "the path's start": "Ge41 4.31 4.15 14.01; Ge42 7.17 6.99 14.00; Ge49 6.20 5.11 15.23; Ge52 7.97 3.35 15.28; H73 5.82 5.52 16.69; F81 5.50 8.24 16.66; H82 5.63 7.32 16.71", "the saddle": "Ge41 4.27 4.12 13.98; Ge42 7.19 7.05 13.98; Ge49 6.11 5.20 15.14; Ge52 7.92 3.39 15.30; H73 6.11 5.21 17.03; F81 4.73 6.58 16.06; H82 5.49 5.83 16.88", "the path's end": "Ge41 4.29 4.15 14.02; Ge42 7.16 7.02 14.03; Ge49 6.20 5.11 15.22; Ge52 7.98 3.33 15.30; H73 8.69 5.73 18.22; F81 5.75 5.54 16.88; H82 7.96 5.71 18.08"}, "run_times": ["search for the step's paths with the learned potential PET-MAD and D3(BJ) (82 atoms): 674 s on 16 vCPUs (AMD EPYC).", "starts for a second search with the learned potential PET-MAD and D3(BJ) (82 atoms): 157 s on 8 vCPUs (Intel Xeon).", "searches for saddles and their ends with a learned potential, and not DFT (82 atoms): 10 s on one shared H100.", "single points on a second search's paths with the learned potential PET-MAD and D3(BJ) (82 atoms): 47 s on 4 vCPUs (AMD EPYC).", "search for the lowest product with the learned potential PET-MAD and D3(BJ) (82 atoms): 83 s on 16 vCPUs (AMD EPYC).", "first guesses at the step's saddles with the learned potential PET-MAD and D3(BJ) (82 atoms): 151 s on 16 vCPUs (Intel Xeon).", "relaxations with a learned potential, and not DFT (80 atoms): 15 s on one shared H100.", "checks of the proposed structures with the learned potential PET-MAD and D3(BJ) (82 atoms): 28 s on 8 vCPUs (AMD EPYC).", "single points of a molecule or a capped cluster in HSE06-D3(BJ), ωB97M-V, r²SCAN+rVV10, in a triple-zeta basis, in PySCF, 7 runs (2 to 16 atoms): 4 to 115 s each on 8 vCPUs (AMD EPYC).", "CCSD(T) of a molecule or a capped cluster in a triple-zeta basis, with MP2 in a quadruple-zeta one, in PySCF, 5 runs (14 to 16 atoms): 380 to 745 s each on 16 vCPUs (AMD EPYC, Intel Xeon).", "CCSD(T) of a molecule or a capped cluster in a triple-zeta basis, with MP2 in a quadruple-zeta one, in PySCF, 2 runs (2 atoms): 3 to 10 s each on 8 vCPUs (AMD EPYC)."]}